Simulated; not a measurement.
{"defect": "Ga in place of Al", "place": "2.0 Å into the amorphous Al₂O₃ from interface 2, amorphous InGaZnO₄ over amorphous Al₂O₃", "stack": "amorphous Al₂O₃ on amorphous InGaZnO₄", "series": ["Ga on the Al site of amorphous Al₂O₃ in a stack of amorphous Al₂O₃ on amorphous InGaZnO₄, by its depth at interface 2, amorphous InGaZnO₄ over amorphous Al₂O₃"], "model": "The clean cell has 270 atoms and is 11.0 × 11.0 Å in the plane. It repeats 14 Å of amorphous InGaZnO₄ and 11 Å of amorphous Al₂O₃, with no vacuum. The periodic stack has 14 Å of amorphous InGaZnO₄ and 11 Å of amorphous Al₂O₃, with two abrupt interfaces and no hydrogen. Both glasses were melted and quenched together, with walls to keep their cations from mixing, on the learned potential NEP89, and then annealed on the learned potential PET-MAD, while a restraint kept the layers from polarising along the normal. This one was chosen from 8 that r²SCAN relaxed, by their energies, gaps, built-in fields and odd coordinations. r²SCAN aged it by keeping whichever of 630 local disturbances lowered it, and relaxed its atoms and its period at a fixed area. The disorder of so small a cell leaves a built-in field of about 0.4 V/nm in the amorphous InGaZnO₄, in r²SCAN. It is one model of many possible local structures.", "method": "Plane-wave PAW DFT in our DFT code, with waves that fade out about a cutoff of 510 eV and end at 561, the one k-point (¼, ¼, ¼) and 0.01 eV of Gaussian smearing. The meta-GGA r²SCAN and the screened hybrid HSE06 each relaxed all the atoms, at a fixed lattice. The learned potential PET-MAD, which knows no charge, relaxed 48 starts near this site and proposed 15 forms. Rough neutral single points, and then the relaxed states' orbitals, suggested which charges could be stable with the Fermi level between about 0.0 and 4.2 eV on HSE06's scale below. No charge past ±4 was tried, nor past ±2 in a cell that differs from the clean one only by an O atom or an added H. r²SCAN relaxed the likeliest forms, and some that were built by rule, with the charge +2, +1, 0 or −1. In each charge that it held, it also relaxed any new form among the lowest two that another learned potential found from those forms and 32 or more distortions. That search had two rounds, whose starts and forms are counted together, repeats included. The second had more and other distortions, and handed up to twice as many forms to r²SCAN. HSE06 relaxed the lowest of them and further starts, with the charge 0 or −1. Each charge's lowest state was then solved again, in every functional, with a free spin and a search for lower electronic states. A charge counts only if it stays at the defect. Its periodic images are removed by this study's own solution of Komsa and Pasquarello's model, with a Gaussian charge and a fitted dipole between layers of calculated permittivity, lined up at the far atoms. As a check, HSE06 relaxed each state again in a cell of twice the area, without that search. A layer's band edges are calculated apart, in the same functional on a k-mesh, and lined up by the potential at its inner atoms. They are the bulk material's, and lack a thin layer's confinement, though a monolayer's are those of the lone sheet. A crystal's have r²SCAN's shift from spin–orbit coupling, which nothing else has, and a glass's lie in the tails of its bands. No energy has vibrations or temperature.", "known_errors": "Against 10 measured levels of dangling bonds at Si and SiC under SiO₂, HSE06 was 0.58 eV off on average (28% of the gap). That failed our check, as it did no better between like cases than predicting no change. On Si its +1/0 levels were on average 0.31 eV too low (28%), and its 0/−1 levels 0.13 eV too high (12%). On SiC those of a C adatom over a second-layer C, which may not be the measured centre, were 2.01 eV too high (62%). Against 46 measured levels of main-group defects in bulk crystals, placed in the middle of such stacks' channels, HSE06 gave a value for 43, and was 0.13 eV off on average (7% of the gap). That missed our marks, but beat predicting no change between like cases. Against 24 measured levels of transition metals placed likewise, HSE06 was 0.18 eV off on average (13% of the gap). That passed our check. Against 9 measured levels in insulators, which are less surely assigned, HSE06 gave a value for 7, and was 0.54 eV off on average (8% of the insulator's calculated gap), mostly too low. That missed our marks, but beat predicting no change between like cases. Against 36 measured valence offsets at insulators, HSE06 was 0.73 eV off on average (36% of their size), mostly too low. That missed our marks, but beat predicting no change between like cases. HSE06's isotropic hyperfine couplings were a median of 22% from 9 measured ones. That missed our marks, but beat predicting no change between like cases. This stack's HSE06 barrier for holes from amorphous InGaZnO₄ into amorphous Al₂O₃, as a mean over its interfaces, is 1.21 eV (127%) under one laboratory's measurement, and has the opposite sign, so which side's band edge is the higher is probably wrong here. A 4×4 k-mesh moved r²SCAN's formation energies of seven defects by up to 0.03 eV (about 1%) in a stack on Si that is 12 Å wide, and a Si vacancy's by 0.18 eV (about 5%) in one of 11 Å. The search for forms had one round unless the method says two, and it can miss a lower one, above all in a glass. After one round, a harder search put some charge over 0.1 eV lower in r²SCAN in 18 of 70 random defects, by 0.55 eV on average (19% of those formation energies) and up to 1.3. After two, a third round did so in 8 of 50 others, by 0.47 eV on average (23% of those formation energies) and up to 1.0. A state with fewer than two unpaired electrons had our DFT code's light search for lower electronic states, and its standard one lowered none of 180 such states. In 139 defects, VASP's r²SCAN levels on the same structures differed by 0.02 eV on average (0.8% of the first layer's HSE06 gap).", "notes": ["None of the other charges that were tried gave HSE06 a deep level in that range. This cell can't show a shallow level.", "The defect may have further levels in its own layer's wider gap, since a charge whose orbital lies in the bands of amorphous InGaZnO₄ can't be kept on it here.", "In HSE06 the valence band of amorphous Al₂O₃ reaches into the gap of amorphous InGaZnO₄, to 0.20 eV, so a level or a Fermi level under that lies in that band."], "conventions": "Edges, levels and orbitals count from each functional's own valence edge of amorphous InGaZnO₄, where that layer comes nearest to the defect. A formation energy has the Fermi level there, and exchanges atoms with α-Ga and fcc Al. A solid element has its r²SCAN structure, a dense k-mesh, and no spin unless it's Cr, Mn, Fe, Co or Ni. A hybrid's energy for a metal is a doubtful zero, as the program often warned there of an unstable state, and its search lowered Co and Ni by 0.1 to 0.3 eV an atom. Atoms keep their numbers in the clean stack. The near atoms' places count from the defect's centre, with z across the layers. Each is at its periodic image nearest that, so a bond may cross the cell's edge. An IAO charge is an atom's charge in our DFT code's intrinsic atomic orbitals.", "the_site_in_the_clean_stack_in_HSE06": {"atoms": [{"atom": "Al166", "bonds_angstrom": ["O 1.712", "O 1.741", "O 1.742", "O 1.825"], "bond_angles_degrees": [103.2, 103.7, 107.9, 111.1, 112.9, 117.8], "iao_charge": 1.33}]}, "band_edges_eV": {"HSE06": {"amorphous InGaZnO₄": {"valence": 0.0, "conduction": 2.62}, "amorphous Al₂O₃": {"valence": 0.2, "conduction": 5.64}}, "HISS": {"amorphous InGaZnO₄": {"valence": 0.0, "conduction": 3.55}, "amorphous Al₂O₃": {"valence": 0.14, "conduction": 6.64}}, "TASK": {"amorphous InGaZnO₄": {"valence": 0.0, "conduction": 2.47}, "amorphous Al₂O₃": {"valence": 0.1, "conduction": 6.22}}, "r²SCAN": {"amorphous InGaZnO₄": {"valence": 0.0, "conduction": 1.51}, "amorphous Al₂O₃": {"valence": 0.17, "conduction": 4.55}}}, "lowest held charges as the Fermi level rises through the gap of amorphous InGaZnO₄": {"HSE06": ["0"], "HISS": ["0"], "TASK": ["0"], "r²SCAN": ["0"]}, "charge_states": [{"charge": "0", "formation_energy_eV": {"HSE06": 3.04, "HISS": 3.19, "r²SCAN": 3.12}, "in_HSE06": {"net_spin_moment_mu_B": 0, "atoms": [{"atom": "Ga271", "bonds_angstrom": {"O73": 1.783, "O209": 1.806, "O139": 1.814, "O208": 1.907}, "bond_angles_degrees": [102.7, 104.9, 107.6, 111.4, 112.2, 117.6], "iao_charge": 1.14}], "new_bonds_angstrom": {"O73–Ga271": 1.78, "O139–Ga271": 1.81, "O208–Ga271": 1.91, "O209–Ga271": 1.81}, "largest_move_of_a_host_atom_angstrom": {"within 5 Å": 0.12, "beyond": 0.03}, "included_correction_for_periodic_images_eV": 0.0, "near_atoms_angstrom": {"Ga271": [0.0, 0.0, 0.0], "O73": [0.88, -1.55, -0.06], "O209": [-1.34, 0.16, 1.2], "O139": [-0.54, 0.39, -1.69], "O208": [1.28, 1.26, 0.63], "Al181": [2.43, 0.32, 1.58], "Al151": [0.72, -0.14, -2.91], "O236": [2.05, 0.87, -2.17], "O135": [1.54, -0.72, 2.63], "Al142": [-2.5, 0.27, -1.86], "O108": [-0.28, 3.03, -0.86], "O123": [-2.3, -1.61, -1.48], "In32": [-0.58, -0.39, 3.11], "Al185": [1.21, 2.96, 0.1], "Al160": [2.45, -2.16, 0.09], "Al148": [-3.13, 0.49, 1.4], "O197": [-3.39, 0.95, -0.34]}}, "change of HSE06's formation energy in a cell of twice the area, eV": 0.0, "higher_forms_without_the_electronic_search": {"r²SCAN": [{"eV_higher": 0.05, "net_spin_moment_mu_B": 0, "new_bonds_angstrom": {"O73–Al151": 1.98, "O73–Ga271": 1.88, "O82–Al176": 2.18, "O86–Al185": 2.23, "O139–Al141": 2.05, "O139–Ga271": 1.82, "Al187–O249": 2.09, "O208–Ga271": 1.87, "O209–Ga271": 1.78}, "broken_bonds_angstrom": {"O82–Al149": 2.59, "Al151–O233": 2.54}}, {"eV_higher": 0.68, "net_spin_moment_mu_B": 0, "new_bonds_angstrom": {"O73–Al191": 2.16, "O73–Ga271": 1.82, "O82–Al176": 2.16, "O123–Ga271": 1.91, "O139–Ga271": 1.86, "O209–Ga271": 1.79}, "broken_bonds_angstrom": {"O82–Al149": 2.52, "O123–Al142": 2.75}}, {"eV_higher": 0.85, "net_spin_moment_mu_B": 0, "new_bonds_angstrom": {"O73–Al151": 2.0, "O73–Ga271": 1.85, "O82–Al176": 2.12, "O123–Ga271": 1.89, "O139–Ga271": 1.85, "Al187–O249": 2.22, "O209–Ga271": 1.77}, "broken_bonds_angstrom": {"O82–Al149": 2.6, "O123–Al142": 2.9, "Al151–O233": 2.72}}]}}], "to_add_to_HSE06's_formation_energies_eV": {"with Al from amorphous Al₂O₃ that is in equilibrium with the element O": -7.49}, "charges_tried_and_not_held": {"HSE06": {"−1": "an electron lay in the stack's own empty states, wholly or in part"}, "r²SCAN": {"+2": "a hole lay in the stack's own filled states, wholly or in part", "+1": "the charge or a change of bonds went elsewhere in the stack", "−1": "an electron lay in the stack's own empty states, wholly or in part"}}, "agreement_of_the_functionals": {"formation_energies_of_one_sign": "1 of 1"}, "run_times": ["r²SCAN relaxation in our DFT code, 11 runs (270 atoms): 71 to 1,729 s each on 16 vCPUs (AMD EPYC, AMD EPYC 9755, Intel Xeon).", "search of the defect's forms with the learned potential PET-MAD, 2 runs (270 atoms): 165 to 289 s each on 16 vCPUs (AMD EPYC).", "r²SCAN single point with a search for lower states in our DFT code, 2 runs (270 atoms): 135 to 155 s each on 16 vCPUs (AMD EPYC).", "r²SCAN rough single points on the proposed forms in our DFT code, 3 runs (270 atoms): 89 to 218 s each on 16 vCPUs (AMD EPYC, Intel Xeon).", "relaxations with a learned potential, and not DFT, 2 runs (270 atoms): 7 to 15 s each on one shared H100.", "HSE06 relaxation in our DFT code (270 atoms): 19 s on one H200.", "HSE06 single point with a search for lower states in our DFT code (270 atoms): 35 s on one H200.", "HSE06 relaxation in our DFT code, 2 runs (270 atoms): 286 to 353 s each on 16 vCPUs (AMD EPYC).", "HSE06 relaxation in our DFT code (270 atoms): 534 s on 32 vCPUs (AMD EPYC).", "HSE06 single point with a search for lower states in our DFT code (270 atoms): 38 s on one H100.", "HISS single point with a search for lower states in our DFT code, 2 runs (270 atoms): 63 to 77 s each on one H100.", "TASK single point with a search for lower states in our DFT code (270 atoms): 13 s on one H100.", "TASK single point with a search for lower states in our DFT code (270 atoms): 129 s on 16 vCPUs (AMD EPYC).", "HSE06 relaxation in our DFT code (540 atoms): 555 s on 60 vCPUs (Intel Xeon).", "HSE06 relaxation in our DFT code (540 atoms): 37 s on one H100."]}